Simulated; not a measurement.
{"formula": "Yb3Pt2Ga9", "space_group": "Immm", "property": "plasma frequency and Fermi velocity", "method": {"name": "r²SCAN", "program": "The DFT code and BoltzTraP2 26.3.1", "known_error": "In our tests on 28 metals, its plasma frequencies missed the measured ones by 13% in the median and were mostly too high, most of all in the magnets Fe and FeSn, at 1.7 and 2.6 times the measured."}, "notes": ["BoltzTraP2 interpolated the bands from 372 irreducible k-points. The sums over the Fermi surface are at 300 K, without spin–orbit coupling. The plasma frequency is Drude's, unscreened. All electrons are taken to have one mean free path λ, which isn't calculated. Correlations that make electrons heavier are left out.", "The remaining notes are on the crystal's structure and ground state.", "r²SCAN binds trivalent Yb too weakly, by about 0.6 eV for each Yb atom beyond its usual error, and divalent YbCl₂ by 0.4, in our tests against measurement. It also puts Yb's filled 4f levels too high, which narrows the gap of a compound of divalent Yb or closes it."], "caution": "The crystal's structure or ground state is in some doubt; see the notes after the results.", "structure": {"cell": {"a": 4.21, "b": 9.651, "c": 12.334}, "sites": [["Yb", "2a", 0, 0, 0], ["Yb", "4i", 0, 0, 0.3023], ["Pt", "4h", 0, 0.1902, 0.5], ["Ga", "2d", 0.5, 0, 0.5], ["Ga", "8l", 0, 0.2812, 0.1365], ["Ga", "8l", 0, 0.3688, 0.3419]], "relaxed_in": "r²SCAN", "starting_structure": "a calculated one from the Materials Project"}, "values": {"plasma_frequency_eV": 2.79, "rms_fermi_velocity_1e5_m_per_s": 3.37, "resistivity_times_mean_free_path_1e-16_ohm_m2": 23.7, "lowest_plasma_frequency_eV": 2.45, "highest_plasma_frequency_eV": 3.22, "resistivity_times_mean_free_path_along_best_axis_1e-16_ohm_m2": 18.6, "resistivity_times_mean_free_path_along_worst_axis_1e-16_ohm_m2": 28.1}, "ground_state": {"method": "r²SCAN", "program": "dft", "energy_above_hull_meV_per_atom": 27, "magnetic_order": "none"}, "notes_on_the_results": {"notes": ["The plasma frequency is 3.22 eV along a, 2.65 along b and 2.45 along c, with a root mean square of 2.79. On their own k-mesh, these sums have 0.47 states per eV and atom at the Fermi level.", "The resistivity times λ is 18.6 × 10⁻¹⁶ Ω m² along a, 26.6 along b and 28.1 along c, with a harmonic mean of 23.7.", "The remaining notes are on the crystal's structure and ground state.", "Spin–orbit coupling takes the ground state's density of states at the Fermi level from 0.50 to 1.31 per eV per atom. So large a change may come from a sharp peak, and is then unreliable."]}, "run_times": {"this_property": ["r²SCAN single point with band energies, 5 runs (14 atoms, 192 k-points): from 22 s (bands at 60 k-points) to 63 s (bands at 372 k-points) on 16 vCPUs (AMD EPYC), summing to 3.7 min.", "BoltzTraP2, band interpolation and Boltzmann transport, 3 runs (14 atoms, 25 bands): from 10 s (60 irreducible k-points) to 15 s (372 irreducible k-points) on 4 vCPUs (AMD EPYC), summing to 37 s.", "Together these used 61 vCPU-minutes."]}}